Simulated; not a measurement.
{"formula": "AgNO3", "space_group": "R3c", "property": "point defect", "of": {"defect": "interstitial O"}, "method": {"name": "r²SCAN supercell at one k-point, searched from several starting structures in PBEsol, corrected for its size, and set against HSE06's band edges", "program": "VASP 6.6.1, with our DFT code for the band edges and the permittivity, and pydefect 0.10.1 for the correction"}, "notes": ["Charges from +2 to −2 were calculated, in a supercell of 60 atoms whose images lie 9.6 Å apart. There, at one mean-value k-point, away from Γ, VASP relaxed 15 defect structures with PBEsol, and then, with r²SCAN, the best at each charge that the defect held. A relaxation stops, often at its first step in the second functional, once it is predicted to gain under 4 meV more in the first or 8 meV in the second, and that gain is counted. One that runs out of steps may have up to 50 meV left. The size correction (after Kumagai and Oba) uses a static permittivity of 7.4 to 7.5 by axis.", "Each charge's spin was chosen at a k-point that splits degenerate levels, and in PBEsol unless another came close there, so a higher one may be the true one. Only its likeliest places were calculated, so a lower one may have been missed. Only the nearest neighbours are listed, so longer bonds may be left out.", "The remaining notes are on the crystal's structure and ground state.", "r²SCAN puts Cu's and Ag's filled d levels too high, so such a compound's gap is typically 0.8 to 1.5 eV too narrow, and can close."], "caution": "Some of these results are doubtful; see the notes after them.", "structure": {"cell": {"a": 5.155, "c": 16.388}, "sites": [["Ag", "6a", 0, 0, 0], ["N", "6a", 0, 0, 0.2246], ["O", "18b", 0.1263, 0.3981, 0.3907]], "relaxed_in": "r²SCAN", "starting_structure": "a calculated one from the Materials Project"}, "values": {"stable_charges": null, "transition_levels": null, "formation_energy_with_fermi_level_at_valence_band_top_eV": null, "formation_energy_with_fermi_level_in_mid_gap_eV": null}, "ground_state": {"method": "r²SCAN", "program": "our DFT code", "energy_above_hull_meV_per_atom": 0, "magnetic_order": "none"}, "notes_on_the_results": {"notes": ["The band edges are HSE06's, by our DFT code, 3.6 eV apart. Aligned by the mean electrostatic potential, HSE06's valence-band top lies 0.92 eV below r²SCAN's, and its conduction-band bottom 0.50 eV above r²SCAN's, whose gap is 2.16 eV with the supercell's settings. Unless it is said below, a deep level stays put while those edges move, so its depth changes by that edge's shift.", "The defect's levels aren't settled, since at a charge of −1 and −2 the whole cell rearranged. Started from the same rearrangement, the perfect supercell gains nothing that matters in PBEsol, so the rearrangement is the defect's own, and reaches too far for this cell.", "The study goes on without counting those runs of the defect, so none of the numbers below is settled. That leaves no calculated state at a charge of −1 and −2, though one there may be stable. It may lie far lower, so any formation energy below may be far too high, and any charge beyond those that were calculated is a guess. As the Fermi level rises through the gap, the defect's charge goes from +1 to 0. (+1/0) lies 1.23 eV above the valence-band top and 2.35 eV below the conduction-band bottom.", "At a charge of 0, it has 1 O at 1.39 Å. At a charge of +1, with one unpaired electron and 60% of the atoms' spin on one Ag and one O, it has 1 O at 1.35 Å.", "Formation energy, not settled: 2.11 eV with the Fermi level in mid-gap (0.88 eV at the valence-band top and 2.11 eV at the conduction-band bottom), with a chemical potential, counted from the element at 0 K, of −0.07 eV for O, in equilibrium with N₂ gas at 1000 K and 1 bar and solid AgO from the Materials Project. By these energies the crystal can't form from N₂ and O₂ at 1000 K and 1 bar (−1.03 eV for N and −1.10 eV for O), so the growth that needs the least of those gases is taken, whether or not it is the best.", "At a charge of +1 the defect can capture an electron from the conduction-band bottom, which frees 2.35 eV. Its luminescence isn't settled, since its levels aren't, so these numbers are only for information. The atoms then move, by 3.3 amu^½ Å in mass-weighted distance, and give 0.64 eV to phonons, so the emission peaks at 1.72 eV. Of that relaxation, 0.29 eV is the correction for the cell's size, mostly for the ions' polarisation beyond it. The motion and its forces are only those within the cell. By the forces that set off that motion, the phonons' mean energy is 74 meV, and so the Huang–Rhys factor is 8.6. That makes the band 0.51 eV wide at half its height in the cold, and 0.54 eV at 300 K. The two states' parabolas cross 1.2 eV up, which is the classical barrier to capture without light. Any error in HSE06's gap passes into these energies.", "At a charge of 0 and −2 at least one starting structure didn't settle, or rearranged the whole cell, and is left out.", "These further numbers aren't settled. States at a charge of −1 and −2 aren't counted, since the whole cell rearranged. If they are counted, then by r²SCAN's own states, at +2, +1, 0, −1 and −2, (0/−2) lies 1.44 eV below the conduction-band bottom, and the uncounted state at a charge of −1 misses being stable by 0.23 eV.", "Another form of this crystal is 4 meV per atom lower, so this one may be unstable to a distortion that this supercell can't hold."], "on_the_method": {"known_error": "This sort of defect wasn't checked systematically, but donors' levels deeper than 0.1 eV were 0.4 eV from measured ones on average, and anion vacancies' 0.6 eV; formation energies were 0.5 eV off for Schottky and Frenkel pairs, nearly all in halides, and a like calculation of neutral oxygen vacancies was 0.8 eV off."}}, "run_times": {"this_property": ["Our DFT code, r²SCAN single point (10 atoms, 108 k-points): 4 s on 4 vCPUs (AMD EPYC).", "Our DFT code, HSE06 single point with band energies (10 atoms, 108 k-points, bands at 1 k-point): 16 s on 16 vCPUs (AMD EPYC).", "Our DFT code, r²SCAN single point with band energies (10 atoms, 196 k-points, bands at 4 k-points): 11 s on 4 vCPUs (Intel Xeon).", "Our DFT code, r²SCAN DFPT Γ-point phonons, permittivity and Born charges with their ground state (10 atoms, 128 k-points, further k-points of its own for the field's response): 27 s on 4 vCPUs (AMD EPYC 9R45).", "pydefect, finite-size charge corrections, 15 runs: 1 to 4 s each on 4 vCPUs, summing to 36 s.", "Its runs, timed or not, include those on the perfect crystal, and any on an element, but not those behind its hull of competing phases."]}}